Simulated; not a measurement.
{"fragment": "CHCHO", "formula": "C2H2O", "face": "Pt(111)", "about": "Part of a network of reactions for the thermal atomic layer deposition of Pt on itself. The slab was cut from the crystal at rev-vdW-DF2's lattice (a = 3.954 Å), and is 6.8 Å thick, with its lowest 50% of atoms held. In rev-vdW-DF2's tests of this slab with Cl, CO and an adatom, a finer k-mesh than the energies' moved an energy of adsorption by up to 0.02 eV (1.5%), a wider cell (where the site was the same) by 0.03 eV (1.7%), and more held layers by 0.04 eV (2.7%), where the percentages are of those energies' mean size.", "method": "Plane-wave PAW DFT. rev-vdW-DF2 made the structures and vibrations, from starts that learned potentials proposed, and r²SCAN+rVV10, optB88-vdW and RPBE are single points on those structures. optB88-vdW is close kin to rev-vdW-DF2, so their agreement shows little, and RPBE has no dispersion, so it binds large fragments too weakly. A star marks what is adsorbed. Each fragment is alone in its cell on a clean face, where a film that grows is crowded and rough. Energies are electronic, with no zero-point energy unless they say so. The slab is Pt76, with its lowest 38 atoms held, in a cell of 1.29 nm² by 25 Å, with a dipole correction. Its k-mesh is 2×2 shifted for structures and 3×3 shifted for energies, which are extrapolated from a Gaussian smearing of 0.2 eV. Each energy had a search for lower electronic states. rev-vdW-DF2's also tested for a magnet, and the other methods have spin only where it found one. Free molecules and solids were relaxed in rev-vdW-DF2 too, in cells and meshes of their own, and each method has one cutoff for them and the slab. Atoms count as bonded within 1.22 times the sum of their covalent radii plus 0.1 Å, and hollows of different stacking aren't told apart. Wavenumbers are with the slab held still, so by the reduced mass the stretch of a bond to one of its atoms is too low, by up to about half where that atom is much the lighter.", "search": "The learned potential PET-MAD relaxed 112 starts, which were made by docking it at random sites. It then tried 64 changes to the lowest. Another learned potential relaxed 144 more starts. DFT relaxed 3 of the proposed structures.", "known_errors": ["Against 9 binding energies of H, O and small molecules on Ru, Rh and Ir, derived from measurements, the mean absolute error was 0.33 eV (29% of the mean size) in rev-vdW-DF2, 0.49 (43%) in r²SCAN+rVV10, 0.33 (29%) in optB88-vdW and 0.29 (25%) in RPBE. In rev-vdW-DF2, all of them were too strong. RPBE's error is mostly that of NH₃ and two alkanes, which it binds too weakly or not at all. In rev-vdW-DF2, 7 differences between them of over 0.2 eV (0.61 on average) were 25% off, and 100% had the right sign. So rev-vdW-DF2 missed our pass mark (0.2 eV and 25%, with differences under 50% off and 85% right in sign). Trends between faces are barely tested. No measured case had a halogen, a precursor or a large ligand, or was on Mo or a compound.", "A random 75 early fragments were searched again, about three times as hard and from another seed. In rev-vdW-DF2 that found a state over 0.1 eV lower (3% of a mean formation energy) in 6 of them, by at most 0.8 eV. The larger ones among them had had about 50 to 65 starts on PET-MAD, where later ones have 112."], "first_starts_that_became_something_else_on_PET-MAD": {"CH2CO*": 1}, "formation_energy_eV": {"reaction": "2 CH4(g) + H2O(g) → CHCHO* + 4 H2(g)", "rev-vdW-DF2": 2.48, "r²SCAN+rVV10": 2.59, "optB88-vdW": 2.46, "RPBE": 3.54, "range": "1.08 eV, 39% of their mean size (0.13 eV without RPBE)", "signs": "agree"}, "in_rev-vdW-DF2": {"bonded": "C to 2 Pt; O to 1 Pt", "bonds_to_the_slab_Å": {"C1–Pt(s)": [2.08, 2.08], "O5–Pt(s)": [2.1]}, "own_bonds_Å": {"C1–H2": 1.1, "C1–C3": 1.44, "C3–H4": 1.11, "C3–O5": 1.26}, "bader_charge_e": -0.23, "bader_charges_e": {"C1": -0.17, "H2": 0.06, "C3": 0.81, "H4": 0.08, "O5": -1.01}, "work_function_eV": {"clean": 5.95, "with_it": 5.43}, "d_band_centre_of_the_bonded_atoms_when_clean_eV": -2.18, "largest_move_of_a_slab_atom_Å": 0.14, "wavenumbers_cm-1": "112 171 246 315 343 472 702 831 921 1041 1204 1319 1464 2941 2995", "poses_and_their_eV_above_it_on_the_structures_mesh": [["C to 2 Pt; O to 1 Pt", 0.0], ["C to 2 Pt; O to 1 Pt", 0.04], ["C to 2 Pt; H to 1 Pt", 0.41]], "structure_Å": "C1 0.00 0.00 1.67; H2 -0.93 -0.11 2.25; C3 1.16 0.14 2.51; H4 1.02 0.13 3.61; O5 2.35 0.27 2.12; Pt(s) -0.17 1.40 0.13; Pt(s) 0.16 -1.39 0.13; Pt(s) 2.58 0.30 0.03"}, "run_times": ["a search for a fragment's poses with the learned potential PET-MAD (81 atoms): 591 s on 16 vCPUs (Intel Xeon).", "relaxations with a learned potential, and not DFT (81 atoms): 15 s on one shared H100.", "rev-vdW-DF2 relaxation of a slab, 4 runs (76 to 81 atoms): 85 to 338 s each on 16 vCPUs (AMD EPYC, Intel Xeon).", "rev-vdW-DF2 single point on a slab, with a search for lower electronic states, 3 runs (76 to 81 atoms): 26 to 653 s each on 16 vCPUs (AMD EPYC).", "r²SCAN+rVV10 single point on a slab, with a search for lower electronic states, 2 runs (76 to 81 atoms): 201 to 565 s each on 16 vCPUs (AMD EPYC, Intel Xeon).", "optB88-vdW single point on a slab, with a search for lower electronic states, 2 runs (76 to 81 atoms): 106 to 121 s each on 16 vCPUs (AMD EPYC, Intel Xeon).", "RPBE single point on a slab, with a search for lower electronic states, 2 runs (76 to 81 atoms): 78 to 88 s each on 16 vCPUs (AMD EPYC, Intel Xeon).", "rev-vdW-DF2 force constants of an adsorbate by finite differences in the DFT code (81 atoms): 1,014 s on 16 vCPUs (AMD EPYC)."]}